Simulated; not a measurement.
{"formula": "Li0.75Ag0.25TaO3", "space_group": "R3c", "property": "random alloy", "of": {"alloy": "Li1-xAgxTaO3", "x": 0.25}, "method": {"name": "r²SCAN on a special quasirandom cell of 120 atoms, at 0 K and without the entropy of mixing; the gap is HSE06's without spin–orbit coupling, self-consistent on one k-point, plus what a dense mesh adds in the end members, and with degenerate band edges averaged", "program": "The DFT code, and icet 4.0 for the arrangement", "known_error": "In our tests on 25 oxides of early transition metals to which it gave 2 to 4 eV, HSE06 missed the measured gap, mostly an edge of absorption, by 0.4 eV on average, and was usually too wide."}, "notes": ["In our tests two codes' mixing energies differed by up to 1.3 meV per atom, which here would be 0.03 eV in the interaction parameter.", "The distances are means over each shared site's 6 nearest atoms.", "The formation energy is relative to bcc Li, fcc Ag, bcc Ta and O₂ molecules.", "Our list of phases has no other structure of this formula, so none was compared."], "caution": "Some of these results are doubtful; see the notes after them.", "values": {"band_gap_eV": 4.0, "band_gap_with_spin_orbit_eV": null, "gap_type": null, "bowing_at_this_x_eV": null, "end_members_gaps_in_this_structure_eV": {"LiTaO3": 5.43}, "mixing_energy_meV_per_atom": 22.1, "interaction_parameter_eV_per_shared_site": 0.59, "formation_energy_eV_per_atom": -2.745, "density_g_per_cm3": 7.82, "volume_Å3_per_atom": 11.09, "volume_above_vegards_law_percent": 1.7, "mean_nearest_neighbour_distances_Å": {"Li–O": 2.21, "Ag–O": 2.5}}, "structure": {"cell": {"a": 5.272, "c": 13.816}, "sites": [[{"Li": 0.75, "Ag": 0.25}, "6a", 0, 0, 0], ["Ta", "6a", 0, 0, 0.226], ["O", "18b", 0.067, 0.3408, 0.2967]], "relaxed_in": "r²SCAN", "starting_structure": "one between the relaxed LiTaO3 and AgTaO3, both begun in the structure of LiTaO3, which is a measured one from the Crystallography Open Database"}, "ground_state": {"method": "r²SCAN", "program": "dft", "energy_above_hull_meV_per_atom": 22}, "notes_on_the_results": {"notes": ["The valence top has only 16% of its weight at Γ, unlike an end member's, so the gap counts as neither direct nor indirect. It may be narrower in a larger cell.", "The gap with spin–orbit coupling has no value, since the valence top's levels lie 0.11 eV apart in this cell, and the coupling moves them differently. Taken as it stands, the coupling's change of −0.21 eV would give 3.79 eV.", "The bowing has no value, since the end members' structures differ too much. Taken as they stand, the gaps would give 5.48 eV.", "That figure is of the gap at Γ, which is 5.45 eV in LiTaO3 and 3.75 in AgTaO3.", "In the form that it relaxes to, AgTaO3 has a gap of 3.45 eV.", "AgTaO3 relaxes far from this structure, into space group R-3c, and the mixing energy and Vegard's law are taken from that form.", "The structure is the supercell's average, in LiTaO3's symmetry, and the atoms lie up to 0.43 Å from its sites. A learned potential took the relaxation's first steps, and DFT finished it."]}, "run_times": {"this_property": ["r²SCAN single point, 7 runs (10 atoms): from 5 s (432 k-points) to 10 s (96 k-points) on 4 vCPUs, summing to 51 s.", "r²SCAN relaxation, 4 runs (10 atoms): from 4 s (108 k-points, 5 steps) to 12 s (108 k-points, 6 steps) on 4 vCPUs (AMD EPYC), summing to 34 s.", "r²SCAN relaxation, 2 runs: 6 s (10 atoms, 7×7×7 k-mesh, 2 steps) and 68 s (120 atoms, 2×2×2 k-mesh, 5 steps) on 16 vCPUs (AMD EPYC).", "r²SCAN single point with band energies, 7 runs (10 atoms): from 6 s (12 k-points, bands at 6 k-points) to 17 s (108 k-points, bands at 66 k-points) on 4 vCPUs, summing to 67 s.", "r²SCAN single point with band energies (120 atoms, 1 k-point, bands at 25 k-points): 1.7 min on 16 vCPUs (AMD EPYC).", "r²SCAN+SOC single point with band energies, 3 runs (10 atoms): from 9 s to 15 s (both of those: 12 k-points, bands at 6 k-points) on 4 vCPUs, summing to 35 s.", "r²SCAN+SOC single point with band energies, 2 runs: 6 s (10 atoms, 4×4×4 k-mesh, with a search for the band edges over many further k-points) and 74 s (120 atoms, 1 k-point, bands at 1 k-point) on 16 vCPUs (AMD EPYC).", "The learned potential PET-MAD, first guess at the structure, which DFT may not use (10 atoms): 18 s on 4 vCPUs (AMD EPYC).", "The learned potential PET-MAD, relaxations of the shaken end members, with the choice of their supercell (120 atoms): 76 s on 4 vCPUs (AMD EPYC).", "HSE06 single point with band energies, 4 runs (10 atoms, bands at 6 k-points): from 12 s (12 k-points) to 20 s (4×4×4 k-mesh) on 16 vCPUs (AMD EPYC), summing to 60 s.", "icet and the learned potential PET-MAD, search for a special quasirandom structure, and its relaxation to start DFT from (120 atoms): 99 s on 4 vCPUs (AMD EPYC).", "HSE06 single point with unfolded bands (120 atoms, 1 k-point, bands at 6 k-points): 28 min on 16 vCPUs (AMD EPYC).", "Together these used 9.2 vCPU-hours.", "Of these, the runs added for a random alloy's supercell (methods run: r²SCAN, a learned potential, HSE06, r²SCAN+SOC) used 9.1 vCPU-hours.", "A calculation may also rest on runs that weren't added for it.", "Its runs, timed or not, include those on its pure end members."]}}